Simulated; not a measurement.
{"formula": "InVO2", "space_group": "C2/m", "property": "magnetic moments under pressure", "method": {"name": "r²SCAN+U (U = 1 eV on V), from cells of slightly less and more volume with the shape and atoms relaxed, at 0 K", "program": "dft", "known_error": "In our tests of r²SCAN on three strongly magnetic metals, the net moment's fall with pressure was within 12% of the measured one in two of them, but three times too small in YFe₂, and in 29 crystals whose d ln m/d ln V was 1 or more, another meta-GGA found no magnetic order in half, and typically differed by a factor of two in the rest."}, "notes": ["The remaining notes are on the crystal's structure and ground state.", "r²SCAN+U can choose the wrong magnetic order, or give one to a crystal that really has none.", "With a U, an order of the d orbitals can distort a crystal far more than it really does."], "caution": "The crystal's structure or ground state is in some doubt; see the notes after the results.", "values": {"log_moment_slope_with_log_volume": 0.27, "hydrostatic_bulk_modulus_GPa": 135}, "structure": {"cell": {"a": 5.282, "b": 2.987, "c": 6.779, "beta": 103.67}, "sites": [["In", "2a", 0, 0, 0], ["V", "2d", 0, 0.5, 0.5], ["O", "4i", 0.1122, 0, 0.3421]], "relaxed_in": "r²SCAN+U (U = 1 eV on V)", "starting_structure": "a calculated one from the Alexandria database"}, "ground_state": {"method": "r²SCAN+U", "program": "dft", "energy_above_hull_meV_per_atom": 47, "magnetic_order": "antiferromagnetic", "kind_of_order_is_decided_in_this_method": false}, "notes_on_the_results": {"notes": ["With 2% less and more volume (steps of 0.02 in ln V), and the shape and atoms relaxed, in the same magnetic order, the pressure changes by +2.85 and −2.55 GPa, which is a bulk modulus of 135 GPa. Each 1% of volume changes a by 0.49%, b by 0.32% and c by 0.20%, and the angles too.", "The integral of the spin density's size, which is 0.50 μB per atom, changes by −0.62% when squeezed and by +0.47% when stretched, so d ln m/d ln V is 0.27.", "The remaining notes are on the crystal's structure and ground state.", "The crystal's relaxation began in space group R-3m with 4 atoms in the primitive cell, and didn't keep that symmetry.", "The magnetic order is undecided, since the states that were compared may fill their orbitals differently.", "Against the structure on which the magnetic orders were first compared, the lowest one's relaxation strains the crystal by up to 1.8%.", "The crystal comes out as a metal with its U, which suits insulators: a U favours moments, and an order of charges or orbitals that would open a gap can be missed."]}, "run_times": {"this_property": ["r²SCAN+U relaxation in a fixed cell, 9 runs (8 atoms, 864 k-points, spin-polarised): from 17 s (2 steps) to 58 s (3 steps) on 16 vCPUs (AMD EPYC), summing to 5.3 min."]}}